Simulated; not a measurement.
{"formula": "Mn5Fe5Ga2", "space_group": "C2/m", "property": "relaxed structure and formation energy", "method": {"name": "r²SCAN", "program": "dft", "known_error": "On magnetic metals in our tests, it missed measured formation enthalpies by 0.08 eV per atom and volumes by 2% on average. Its competing phases and elements may have used one too. Put on one zero, their energies agreed within 0.13 meV per atom in nine of ten, but about one magnetic run in fifty ended in another state."}, "notes": ["A learned potential took the relaxation's first steps, and DFT finished it. No distortion of lower symmetry was looked for, except any that an order of spins or orbitals brings, so the crystal may be unstable against one.", "The hull is built from a list of measured and predicted phases of these elements, in the same method. Most of those were relaxed by a learned potential and then loosely by DFT, which in a few left the potential's cell as it was.", "In our tests the cohesive energies of 22 transition metals missed by 0.4 eV per atom on average, and a compound carries its elements' errors in proportion.", "The states at the Fermi level are averaged over about 0.1 eV.", "A label such as Mn1 counts that element's sites, in the structure's order.", "The formation energy is relative to antiferromagnetic δ-Mn (lower in r²SCAN than its usual form), ferromagnetic bcc Fe and α-Ga.", "Our list of phases has no other structure of this formula, so none was compared.", "r²SCAN puts the magnetic metals Cr, Fe and Co too low in energy beside many of their compounds, so one that has been made can seem unstable, most of all where that element is among its competing phases. In our tests, the formation energies of CoSb, Co₂P, Zr₂Co, HfCo₂, FeGe, FeSi and Cr₃Si lay about 0.1 to 0.2 eV per atom above measured ones, but those of Pt's alloys with Cr or Fe (CrPt₃, FePt, FePt₃ and Fe₃Pt) lay about as far below.", "r²SCAN can give a metal moments that are too large, or that the real one lacks, and can choose the wrong order.", "r²SCAN's large moments on Mn made several metals' volumes over 5% too large in our tests."], "structure": {"cell": {"a": 11.277, "b": 3.847, "c": 8.133, "beta": 117.47}, "sites": [["Mn", "2a", 0, 0, 0], ["Mn", "4i", 0.081, 0, 0.7492], ["Mn", "4i", 0.2475, 0, 0.2526], ["Fe", "2d", 0, 0.5, 0.5], ["Fe", "4i", 0.3313, 0, 1.0032], ["Fe", "4i", 0.4171, 0, 0.7435], ["Ga", "4i", 0.1603, 0, 0.502]], "relaxed_in": "r²SCAN", "before_relaxation": {"source": "a calculated one from the Alexandria database", "space_group": "C2/m", "cell": {"a": 10.924, "b": 3.621, "c": 8.001, "beta": 116.95}, "sites": [["Mn", "2a", 0, 0, 0], ["Mn", "4i", 0.0849, 0, 0.7615], ["Mn", "4i", 0.246, 0, 0.2388], ["Fe", "2d", 0, 0.5, 0.5], ["Fe", "4i", 0.3295, 0, 0.9965], ["Fe", "4i", 0.4209, 0, 0.7544], ["Ga", "4i", 0.1607, 0, 0.5018]]}}, "values": {"formation_energy_eV_per_atom": -0.008, "energy_above_hull_meV_per_atom": 103, "cohesive_energy_eV_per_atom": 3.77, "band_gap_eV": 0.0, "states_at_fermi_level_per_eV_per_atom": 0.52, "unenhanced_sommerfeld_coefficient_mJ_per_K2_per_mol_of_atoms": 1.23, "density_g_per_cm3": 7.36, "volume_Å3_per_atom": 13.04, "magnetic_order": "ferrimagnetic", "kind_of_order_is_decided_in_this_method": true, "net_moment_μB_per_formula_unit": 22.35, "dimensions_of_bonding": 3, "is_polar": false, "nearest_neighbours_Å": {"Mn–Ga": 2.54, "Fe–Fe": 2.55, "Mn–Mn": 2.59, "Mn–Fe": 2.6}, "neighbours": {"Mn1": "4 Mn at 2.59 Å and 8 Fe (4 at 2.67 and 4 at 2.71 Å) [cuboctahedron]", "Mn2": "2 Ga at 2.54 and 2.55 Å, 3 Mn (1 at 2.59 and 2 at 2.73 Å) and 7 Fe (1 at 2.62, 4 at 2.63 and 2 at 2.65 Å) [cuboctahedron]", "Mn3": "3 Mn (1 at 2.59 and 2 at 2.73 Å), 6 Fe at 2.60 to 2.68 Å and 3 Ga (2 at 2.62 and 1 at 2.63 Å) [cuboctahedron]", "Fe1": "2 Fe at 2.55 Å, 6 Mn (2 at 2.62 and 4 at 2.63 Å) and 4 Ga at 2.63 Å [cuboctahedron]", "Fe2": "8 Mn at 2.60 to 2.71 Å and 4 Fe (1 at 2.63, 2 at 2.64 and 1 at 2.70 Å) [cuboctahedron]", "Fe3": "3 Fe (1 at 2.55, 1 at 2.63 and 1 at 2.70 Å), 3 Ga (2 at 2.62 and 1 at 2.64 Å) and 6 Mn (2 at 2.65, 2 at 2.67 and 2 at 2.68 Å) [cuboctahedron]", "Ga": "5 Mn at 2.54 to 2.63 Å, 5 Fe (2 at 2.62, 2 at 2.63 and 1 at 2.64 Å) and 2 Ga at 2.80 Å [cuboctahedron]"}, "lowest_mixture_of_other_formulas": [{"formula": "Mn3Ga", "space_group": "I4/mmm", "share_of_atoms": 0.556, "formation_energy_eV_per_atom": -0.172, "structure_is_from": "the Materials Project"}, {"formula": "Fe", "share_of_atoms": 0.278}, {"formula": "Fe5Ga", "space_group": "C2/m", "share_of_atoms": 0.167, "formation_energy_eV_per_atom": -0.09, "structure_is_by_analogy": true}], "energy_above_that_mixture_meV_per_atom": 103}, "run_times": {"relaxation_and_ground_state": ["The learned potential PET-OMat, first guess at the structure, which DFT may not use (12 atoms): 7 s on 4 vCPUs (Intel Xeon).", "r²SCAN single point, 36 runs (spin-polarised): from 13 s (12 atoms, 81 k-points) to 4.9 min (12 atoms, 288 k-points, light settings) on 4 vCPUs, summing to 44 min.", "r²SCAN single point, 40 runs (spin-polarised): from 8 s to 66 s (both of those: 12 atoms, 288 k-points, light settings) on 16 vCPUs, summing to 14 min.", "r²SCAN single point, 2 runs (24 atoms, 144 k-points, spin-polarised, light settings): 3 s each on one H100 GPU.", "r²SCAN relaxation, 3 runs (12 atoms, spin-polarised): from 1.8 min (240 k-points, 8 steps) to 3.5 min (288 k-points, 9 steps) on 4 vCPUs (Intel Xeon), summing to 7.1 min.", "r²SCAN relaxation (12 atoms, 648 k-points, spin-polarised, 6 steps): 6 s on one H100 GPU.", "r²SCAN relaxation (12 atoms, 288 k-points, spin-polarised, 4 steps): 28 s on 16 vCPUs (AMD EPYC).", "r²SCAN single point with band energies (12 atoms, 648 k-points, bands at 212 k-points, spin-polarised): 4 s on one H100 GPU.", "r²SCAN single point with band energies (12 atoms, 648 k-points, bands at 212 k-points, spin-polarised): 43 s on 16 vCPUs (Intel Xeon).", "Together these used 7.4 vCPU-hours and 17 s of an H100."]}}